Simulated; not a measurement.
{"formula": "InCrCl6", "space_group": "C2", "property": "lattice thermal conductivity", "of": {"temperature_K": 300}, "method": {"name": "the phonons' Boltzmann equation with three-phonon, four-phonon and isotope scattering but none by spins, and wave-like tunnelling between branches, on forces from r²SCAN+U+rVV10", "program": "The DFT code, phono3py 4.13 and FourPhonon 1.3, with our own scripts for the force constants", "known_error": "In our test of r²SCAN+rVV10 near 300 K on 14 crystals of layers or chains, and none of molecules, it was typically a factor of 1.4 from the measured value, and mostly too high. None of those was a metal or a magnet, or held hydrogen."}, "notes": ["The crystal is taken as perfectly ordered, and any mixing of its elements on one kind of site, as in a solid solution, would usually lower the conductivity, and greatly if their masses differ widely.", "The conductivity is a mean over directions, for the perfect lattice as it is at 0 K, whether or not that survives to this temperature.", "The force constants were fitted to the forces in 86 randomly displaced supercells, with Born charges found by perturbation theory with PBEsol+U, on the crystal as relaxed in that, with a U of 2.8 eV on Cr.", "Across weak bonds the value is the least sure: in three layered crystals, other random supercells moved it by 11 to 24%, and the ratio of the best direction to the worst by up to 37%.", "The strongest bonds set the cubic forces' share, which says little of a loosely held atom.", "The carriers' medians are weighted by the heat that each mode carries, and that of the free path needn't be the product of the other two. These medians follow whichever modes still carry the heat, so more scattering can raise them.", "The carriers' speed along a direction is only its part that way, and the figures that name no direction are of the mean.", "Branches are counted from the lowest at each wavevector.", "The phonons' mesh has 1,210 wavevectors, and a listed mode's share of the heat is that of all its equivalent wavevectors together. The modes nearest Γ also stand for the longer waves that the mesh misses, so their shares, and those of the lowest frequencies, depend on the mesh.", "Tunnelling between branches is in the conductivity, and is left out of the shares of the heat and of the medians.", "An element's sites are numbered in the order in which the structure lists them.", "The heat capacity and the diffusivity too are the vibrations' alone.", "Wavevectors q are in the reciprocal axes of the conventional cell.", "The remaining notes are on the crystal's structure and ground state.", "In our tests on five chlorides and bromides, the gap in r²SCAN with a U was up to 1.5 eV too narrow.", "r²SCAN+U+rVV10 can choose the wrong magnetic order, or give one to a crystal that really has none."], "values": {"conductivity_W_per_m_K": 3.2, "conductivity_by_axis_W_per_m_K": {"a": 4.5, "b": 4.3, "c": 1.3}, "principal_conductivities_W_per_m_K": [0.91, 4.3, 4.5], "isotopically_pure_conductivity_W_per_m_K": 3.3, "conductivity_in_100_nm_grains_W_per_m_K": 2.2, "conductivity_by_axis_within_one_100_nm_grain_W_per_m_K": {"a": 3.0, "b": 2.9, "c": 0.9}, "frequency_below_which_heat_is_carried_in_100_nm_grains_cm-1": {"50%": 47, "90%": 91}, "percent_of_heat_by_the_lowest_three_branches_in_100_nm_grains": 83, "lattice_thermal_diffusivity_mm2_per_s": 2.1, "isochoric_heat_capacity_MJ_per_m3_K": 1.56, "heat_carriers": {"median_free_path_nm": 37, "median_speed_km_per_s": 2.2, "median_lifetime_ps": 15, "percent_of_heat_capacity_that_carries_half_the_heat": 1.3}, "heat_carriers_along_the_best_direction": {"median_speed_km_per_s": 2.0, "median_lifetime_ps": 15, "percent_of_heat_capacity_that_carries_half_the_heat": 0.79}, "heat_carriers_along_the_worst_direction": {"median_speed_km_per_s": 1.3, "median_lifetime_ps": 19, "percent_of_heat_capacity_that_carries_half_the_heat": 0.33}, "frequency_below_which_heat_is_carried_cm-1": {"50%": 39, "90%": 86}, "percent_of_heat_by_frequency_cm-1": {"0 to 20": 12, "20 to 40": 39, "40 to 60": 25, "60 to 80": 11, "80 to 100": 6, "100 to 120": 1, "over 120": 4}, "percent_of_heat_by_branch": {"1": 19, "2": 30, "3": 39, "4": 6, "5": 1, "6": 1, "7 to 24": 4}, "modes_that_carry_the_most_heat": [{"branch": 3, "at": "q = (0, 1/5, 0)", "equivalent_wavevectors": 2, "frequency_cm-1": 26, "speed_km_per_s": 4.1, "lifetime_ps": 58, "percent_of_heat": 2.5}, {"branch": 3, "at": "q = (1/11, 0, 0)", "equivalent_wavevectors": 2, "frequency_cm-1": 20, "speed_km_per_s": 4.0, "lifetime_ps": 74, "percent_of_heat": 2.2}, {"branch": 3, "at": "q = (0, 1/5, 1/11)", "equivalent_wavevectors": 4, "frequency_cm-1": 27, "speed_km_per_s": 3.9, "lifetime_ps": 35, "percent_of_heat": 2.0}, {"branch": 3, "at": "q = (1/11, 0, −1/11)", "equivalent_wavevectors": 2, "frequency_cm-1": 21, "speed_km_per_s": 3.9, "lifetime_ps": 67, "percent_of_heat": 2.0}, {"branch": 3, "at": "q = (1/11, 1/5, 0)", "equivalent_wavevectors": 4, "frequency_cm-1": 32, "speed_km_per_s": 3.9, "lifetime_ps": 32, "percent_of_heat": 1.9}, {"branch": 2, "at": "q = (1/11, 0, 0)", "equivalent_wavevectors": 2, "frequency_cm-1": 11, "speed_km_per_s": 2.4, "lifetime_ps": 170, "percent_of_heat": 1.8}, {"branch": 3, "at": "q = (1/11, 1/5, −1/11)", "equivalent_wavevectors": 4, "frequency_cm-1": 33, "speed_km_per_s": 3.8, "lifetime_ps": 30, "percent_of_heat": 1.6}, {"branch": 2, "at": "q = (0, 1/5, 0)", "equivalent_wavevectors": 2, "frequency_cm-1": 14, "speed_km_per_s": 2.2, "lifetime_ps": 120, "percent_of_heat": 1.5}], "heat_capacity_weighted_anharmonic_linewidth_percent_of_frequency": 1.6, "cubic_forces_at_classical_thermal_displacements_percent_of_harmonic": 18, "four_phonon_percent_of_heat_carrying_phonons_scattering": 11, "tunnelling_percent_of_conductivity": 3}, "structure": {"cell": {"a": 6.217, "b": 10.75, "c": 6.172, "beta": 109.23}, "sites": [["In", "2a", 0, 0, 0], ["Cr", "2a", 0, 0.6671, 0], ["Cl", "4c", 0.2234, 0.8236, 0.2393], ["Cl", "4c", 0.2325, 0.663, 0.7657], ["Cl", "4c", 0.2379, 0.5148, 0.2372]], "relaxed_in": "r²SCAN+U+rVV10 (U = 1 eV on Cr)", "starting_structure": "a calculated one from the Open Quantum Materials Database"}, "ground_state": {"method": "r²SCAN+U+rVV10", "program": "dft", "energy_above_hull_meV_per_atom": 7, "magnetic_order": "antiferromagnetic"}, "notes_on_the_results": {"notes": ["The direction of the lowest principal value lies 1° from the normal to a and b.", "The forces are those of the antiferromagnetic state that was calculated, at 0 K. Its spins then have less symmetry than the crystal, so the fit averages the force constants over their domains, and misses the harmonic forces by 0.7%. Heat that the spins carry is left out, and so is their scattering of phonons. That scattering would lower the lattice's part, above all where the spins are disordered. In our test at 300 K, MnF₂, MnO and MnTe, and NiO and Fe₂O₃ with a U, came out at 0.7 to 1.4 times their measured conductivities, but Cr₂O₃ at 3.4 times.", "The conductivity would be 13% higher without four-phonon scattering, and 4% lower in the relaxation-time approximation.", "Our own correction for the longest sound waves, which phono3py's mesh samples poorly, gives 10% of the conductivity.", "The grains' walls are taken to scatter every phonon. The conductivity in grains includes 0.09 W/(m K) of tunnelling, which was calculated again with the walls' scattering added to the modes' widths. The values by axis within one grain include tunnelling.", "By the fitted force constants, the lowest optical mode at Γ is 83 cm⁻¹, with 56% of its kinetic energy on Cl (24% on Cl3 and 17% on Cl1) and 37% on In; and the lowest mode of the waves that double the cell, at q = (0, 0, 1/2), is 24 cm⁻¹, moving the atoms mostly along b, with 55% of its kinetic energy on Cl (19% on Cl2 and 18% on Cl1), 31% on In and 14% on Cr. Under 40 cm⁻¹ the fit can be off by tens of cm⁻¹, and can hide a weak instability. A mode can be low because its atoms are heavy, so these shares needn't show which atom is held most loosely.", "A separate calculation of its harmonic spectrum, by frozen waves, found no imaginary mode at its own wavevectors."]}, "run_times": {"this_property": ["Drawing of randomly displaced supercells: 2 s on 4 vCPUs (AMD EPYC).", "r²SCAN+U+rVV10 single point, 90 runs (spin-polarised): from 6 s (48 atoms, 2 k-points) to 77 s (80 atoms, 4 k-points) on 16 vCPUs, summing to 29 min.", "PBEsol+U single point (16 atoms, 30 k-points, spin-polarised): 48 s on 4 vCPUs (Intel Xeon).", "PBEsol+U relaxation, 3 runs (16 atoms, spin-polarised): from 8 s (24 k-points, 2 steps) to 47 s (30 k-points, 9 steps) on 16 vCPUs, summing to 68 s.", "PBEsol+U single point with band energies, 2 runs (16 atoms, 108 k-points, spin-polarised): 18 s (bands at 69 k-points) and 29 s (bands at 108 k-points) on 16 vCPUs (AMD EPYC).", "PBEsol+U DFPT permittivity and Born charges with their ground state (16 atoms, 40 k-points, further k-points of its own for the field's response, spin-polarised): 27 s on 16 vCPUs (AMD EPYC).", "phono3py and FourPhonon, phonon Boltzmann transport with three-phonon scattering and randomly sampled four-phonon processes, after a fit of force constants to given forces (8 atoms, 1,210 three-phonon q-points): 7.3 min on 16 vCPUs (AMD EPYC).", "Together these used 10 vCPU-hours."]}}